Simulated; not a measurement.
{"formula": "Ca4Sb2O", "space_group": "I4/mmm", "property": "point defect", "of": {"defect": "Sb vacancy"}, "method": {"name": "r²SCAN+rVV10 supercell at one k-point, searched from several starting structures in PBEsol, corrected for its size, and set against HSE06's band edges", "program": "VASP 6.6.1, with our DFT code for the band edges and the permittivity, and pydefect 0.10.1 for the correction", "known_error": "Seven anion vacancies' levels were 0.6 eV from measured ones on average; formation energies were 0.5 eV off for Schottky and Frenkel pairs, nearly all in halides, and a like calculation of neutral oxygen vacancies was 0.8 eV off."}, "notes": ["Charges from +3 to +1 were calculated, in a supercell of 49 atoms whose images lie 10.4 Å apart. There, at one mean-value k-point, away from Γ, VASP relaxed five defect structures with PBEsol, and then, with r²SCAN+rVV10, the best at each charge that the defect held. A relaxation stops, often at its first step in the second functional, once it is predicted to gain under 4 meV more in the first or 8 meV in the second, and that gain is counted. One that runs out of steps may have up to 50 meV left. The size correction (after Kumagai and Oba) uses a static permittivity of 17 to 33 by axis.", "The remaining notes are on the crystal's structure and ground state.", "The gap in r²SCAN+rVV10 is typically 20 to 30% too narrow, by our tests.", "With spin–orbit coupling a gap in r²SCAN+rVV10 is usually too narrow, so it needn't be nearer the real one than the gap without."], "caution": "Some of these results are doubtful; see the notes after them.", "values": {"host_band_gap_eV": 1.54, "stable_charges": [2, 1, 0], "further_charges_may_be_stable": true, "transition_levels": [{"charges": "+2/+1", "above_valence_band_eV": 0.59, "below_conduction_band_eV": 0.95}, {"charges": "+1/0", "above_valence_band_eV": 1.53, "below_conduction_band_eV": 0.01, "kind": "shallow donor"}], "formation_energy_with_fermi_level_at_valence_band_top_eV": {"+3": -0.75, "+2": -0.93, "+1": -0.34, "0": 1.19}, "formation_energy_with_fermi_level_in_mid_gap_eV": 0.43, "growth_for_these_energies": {"favours_the_defect": "most", "chemical_potentials_from_elements_at_0_K_eV": {"Sb": -3.3}, "in_equilibrium_with": ["elemental Ca", "solid CaO from the Materials Project"]}, "opposite_growth": {"chemical_potentials_from_elements_at_0_K_eV": {"Sb": 0.0}, "in_equilibrium_with": ["elemental Sb"], "adds_to_formation_energy_eV": 3.3}, "unpaired_electrons": {"+2": 1, "+1": 0}, "capture_of_a_carrier": {"charge_before": 2, "captures": "electron", "zero_phonon_line_eV": 0.96, "relaxation_energy_eV": 0.36, "mean_phonon_energy_meV": 28, "huang_rhys_factor": 12.8, "classical_barrier_to_nonradiative_capture_eV": 0.25, "emission_peak_if_radiative_eV": 0.6, "emission_width_at_300_K_eV": 0.34}}, "structure": {"cell": {"a": 4.668, "c": 16.212}, "sites": [["Ca", "4c", 0, 0.5, 0], ["Ca", "4e", 0, 0, 0.1651], ["Sb", "4e", 0, 0, 0.3607], ["O", "2a", 0, 0, 0]], "relaxed_in": "r²SCAN+rVV10", "starting_structure": "a measured one from the Crystallography Open Database"}, "ground_state": {"method": "r²SCAN+rVV10", "program": "our DFT code", "energy_above_hull_meV_per_atom": 0, "magnetic_order": "none"}, "notes_on_the_results": {"notes": ["Aligned by the mean electrostatic potential, HSE06's valence-band top lies 0.18 eV below r²SCAN+rVV10's, and its conduction-band bottom 0.15 eV above r²SCAN+rVV10's, whose gap is 1.21 eV with the supercell's settings. These values leave out spin–orbit coupling, which narrows the ground state's gap by 0.18 eV. Unless it is said below, a deep level stays put while those edges move, so its depth changes by that edge's shift.", "The level (+1/0) is shallow: no supercell had that charge, and a hydrogen-like model with a calculated band mass of 0.26 free-electron masses binds it by under 0.01 eV.", "At a charge of +2, with one unpaired electron, its 9 nearest Ca (at first 3.17 to 3.33 Å away) move about 0.1 Å outwards. At a charge of +1, its 9 nearest Ca (at first 3.17 to 3.33 Å away) move about 0.05 Å outwards.", "At a charge of +2 the defect can capture an electron from the conduction-band bottom, which frees 0.96 eV. The atoms then move, by 2.0 amu^½ Å in mass-weighted distance, and give 0.36 eV to phonons, so the emission peaks at 0.60 eV. Of that relaxation, 0.17 eV is the correction for the cell's size, mostly for the ions' polarisation beyond it. The motion and its forces are only those within the cell. By the forces that set off that motion, the phonons' mean energy is 28 meV, and so the Huang–Rhys factor is 13. That makes the band 0.24 eV wide at half its height in the cold, and 0.34 eV at 300 K. The two states' parabolas cross 0.25 eV up, which is the classical barrier to capture without light. Any error in HSE06's gap passes into these energies. Stiff modes rule the phonons' mean energy, so the Huang–Rhys factor is a lower bound. In our tests in GaN, this method's emission peaks were 0.15 to 0.9 eV too low.", "No run was made at a charge of 0, so a deeper state there isn't ruled out. No run was made at a negative charge, since the search stops where PBEsol shows no level of the defect's own for more electrons, so such a state isn't ruled out. No search was made for a distortion that traps its electron on the host's atoms, and one so light is taken to stay free.", "O₂ is taken as no richer than at 1000 K and 1 bar, and all else is at 0 K. With the Fermi level less than 0.46 eV above the valence-band top its energy is below zero, so it would form until it had pushed the Fermi level back."]}, "run_times": {"this_property": ["Our DFT code, r²SCAN single point, 2 runs (7 atoms): 6 s (75 k-points) and 7 s (243 k-points) on 4 vCPUs (Intel Xeon Platinum 8488C).", "Our DFT code, r²SCAN single point with band energies, 5 runs (7 atoms, 75 k-points): from 4 s (bands at 5 k-points) to 8 s (bands at 55 k-points) on 4 vCPUs, summing to 29 s.", "Our DFT code, HSE06 single point with band energies (7 atoms, 147 k-points, bands at 2 k-points): 58 s on 16 vCPUs (AMD EPYC).", "Our DFT code, r²SCAN single point with band energies (7 atoms, 147 k-points, bands at 4 k-points): 7 s on 4 vCPUs (AMD EPYC).", "Our DFT code, r²SCAN DFPT Γ-point phonons, permittivity and Born charges with their ground state (7 atoms, 100 k-points, 600-point k-mesh for the density and further k-points of its own for the field's response): 37 s on 16 vCPUs (AMD EPYC).", "pydefect, finite-size charge corrections, 10 runs: 2 to 3 s each on 4 vCPUs (AMD EPYC), summing to 25 s.", "Its runs, timed or not, include those on the perfect crystal, and any on an element, but not those behind its hull of competing phases."]}}